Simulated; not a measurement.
{"formula": "GdPdBi", "space_group": "F-43m", "property": "the elastic constants, and the bulk, shear and Young's moduli, in HSE06+D3", "method": {"name": "small strains in HSE06, starting from the crystal as relaxed in HSE06+D3", "program": "dft", "run_in": "HSE06+D3", "in_general": "The crystal is relaxed in HSE06, with D3 dispersion if its ground state is in HSE06+D3 or has layers, chains or molecules, and strained slightly along each independent direction, in its magnetic order. Each cell's atoms are relaxed on a coarse k-mesh, and r²SCAN's change of stress on a fine one corrects for that, except in magnetic, correlated or nearly gapless insulators. The moduli are Hill's means at 0 K. The DFT code relaxes the crystal and each strained cell's atoms, and gives the stresses. Our own scripts combine them and fit the constants.", "caveats": ["Those differ slightly, which adds to the error of any difference between the runs, and can by itself fail a check."]}, "structure": {"cell": {"a": 6.591}, "sites": [["Gd", "4a", 0, 0, 0], ["Pd", "4c", 0.25, 0.25, 0.25], ["Bi", "4b", 0.5, 0.5, 0.5]], "relaxed_in": "HSE06+D3", "starting_structure": "a calculated one from the Materials Project"}, "values": {"bulk_modulus_in_HSE06+D3_in_GPa": 98, "shear_modulus_in_HSE06+D3_in_GPa": 49, "Young's_modulus_in_HSE06+D3_in_GPa": 127}, "notes_on_the_results": {"notes": ["The DFT code strained the relaxed crystal in HSE06+D3. Its largest moment is 7.06 μB. Its stresses are corrected for a coarse k-mesh by runs of r²SCAN+rVV10.", "Elastic constants in GPa (atoms relaxed under strains of about 1%, averaged over magnetic domains): C₁₁ = 164, C₁₂ = 65.9, C₄₄ = 49.9.", "A polycrystal, by Hill's mean: bulk modulus 98.4 GPa, shear modulus 49.5 GPa, Young's modulus 127 GPa, Poisson's ratio 0.28.", "Held at the hybrid's lattice and not its own, and with its atoms relaxed, r²SCAN+rVV10 gives a bulk modulus of 109 GPa and a shear modulus of 47.6 GPa."], "on_the_method": {"caveats": ["The DFT code strained the relaxed crystal in HSE06+D3. Its largest moment is 7.06 μB. Its stresses are corrected for a coarse k-mesh by runs of r²SCAN+rVV10."]}}, "run_times": {"this_calculation": ["r²SCAN+rVV10 relaxation in a fixed cell for the elastic constants, 5 runs (6 atoms, 15×15×15 k-mesh, spin-polarised): from 2.8 min to 6.8 min (both of those: 4 steps) on 16 vCPUs (AMD EPYC), summing to 26 min.", "HSE06+D3 relaxation in a fixed cell for the elastic constants, 5 runs (6 atoms, 64 k-points, spin-polarised, 3 steps): 18 to 54 s each on 16 vCPUs (AMD EPYC), summing to 2.5 min.", "r²SCAN+rVV10 single point for the elastic constants, 5 runs (6 atoms, 64 k-points, spin-polarised): 5 to 7 s each on 4 vCPUs (AMD EPYC), summing to 33 s.", "r²SCAN+rVV10 single point for the elastic constants, 5 runs (6 atoms, 15×15×15 k-mesh, spin-polarised): 47 s to 3.0 min each on 16 vCPUs (AMD EPYC), summing to 9.7 min.", "Together these used 10 vCPU-hours."]}}